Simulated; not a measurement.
{"formula": "Ca3GeO", "space_group": "Pm-3m", "property": "surface energy and band edges", "of": {"face": "(1 1 0)", "termination": "half a plane of Ca, with CaGeO at 1.66 Å beneath it as cut"}, "method": {"name": "r²SCAN on a slab, with HSE06 for the band edges that are marked so", "program": "dft", "known_error": "In our tests on ten faces, ionisation energies were on average 0.4 eV off in HSE06 and 0.8 in r²SCAN, and up to 1.1 and 1.7 too low (MgO), and seven faces' affinities 0.3 and 0.4 eV off on average, and up to 0.9 and 1.2; the surface energy is untested."}, "notes": ["The band edges are the crystal's own, and leave out the face's states in the gap.", "The cut leaves half of one plane on each side, and a face that ends in a whole plane can have very different values.", "The cut breaks 19.2 Ca–Ge (3.33 Å) and 6.4 Ca–O (2.35 Å) bonds per nm², for the two new faces together.", "The slab is bare and stoichiometric. A learned potential (PET-OMat) chose its cut and starting positions, from which r²SCAN relaxed it, with its middle held. A reconstruction may have been missed.", "The remaining notes are on the crystal's structure and ground state.", "A measured crystal that otherwise matches it is reported with a distortion to a lower symmetry, which the calculated one lacks."], "caution": "Some of these results are doubtful; see the notes after them.", "structure": {"cell": {"a": 4.704}, "sites": [["Ca", "3c", 0, 0.5, 0.5], ["Ge", "1a", 0, 0, 0], ["O", "1b", 0.5, 0.5, 0.5]], "relaxed_in": "r²SCAN", "starting_structure": "a calculated one from the Materials Project", "slab": {"atoms": 35, "thickness_A": 23.3, "surface_cell": {"a": 4.7, "b": 6.65, "gamma": 90.0}}}, "values": {"surface_energy_J_per_m2": 0.84, "ionisation_energy_eV": 1.61, "electron_affinity_eV": 1.37, "ionisation_energy_hse06_eV": 1.67, "electron_affinity_hse06_eV": 1.18, "empty_surface_states_below_conduction_bottom_eV": 0.25, "tensile_surface_stress_averaged_over_directions_N_per_m": 0.6, "outer_atoms_move_out_from_slab_middle_A": {"Ca": -0.44}}, "ground_state": {"method": "r²SCAN", "program": "dft", "energy_above_hull_meV_per_atom": 0, "magnetic_order": "none"}, "notes_on_the_results": {"notes": ["The ionisation energy lies outside the usual range, so it may be wrong.", "The remaining notes are on the crystal's structure and ground state.", "In r²SCAN, a gap as narrow as this crystal's is often half the real one, or less."]}, "run_times": {"this_property": ["The learned potential PET-OMat, first guess at the structure, which DFT may not use (5 atoms): 10 s on 4 vCPUs (Intel Xeon).", "The learned potential PET-OMat, screening and relaxations of candidate slabs, 3 runs (at most 128 atoms): from 30 s (1 face) to 2.5 min (7 faces) on 16 vCPUs, summing to 3.9 min.", "r²SCAN relaxation in a fixed cell, 7 runs (cell with vacuum): from 2.0 min (25 atoms, 20 k-points, 6 steps) to 22 min (90 atoms, 9 k-points, 8 steps) on 16 vCPUs (AMD EPYC), summing to 60 min.", "r²SCAN single point, 10 runs: from 8 s (5 atoms, 330 k-points) to 2.4 min (25 atoms, 36 k-points, cell with vacuum) on 4 vCPUs, summing to 6.7 min.", "r²SCAN single point, 10 runs: from 21 s (10 atoms, 1,008 k-points) to 4.9 min (45 atoms, 72 k-points, cell with vacuum) on 16 vCPUs, summing to 20 min.", "r²SCAN single point with band energies, 2 runs (cell with vacuum): 1.8 min (35 atoms, 30 k-points, bands at 22 k-points) and 12 min (90 atoms, 9 k-points, bands at 12 k-points) on 16 vCPUs (AMD EPYC).", "r²SCAN single point with band energies, 2 runs (5 atoms, bands at 1 k-point): 3 s (128 k-points) and 7 s (256 k-points) on 4 vCPUs.", "HSE06 single point, 3 runs: from 9 s (5 atoms, 128 k-points) to 12 min (30 atoms, 15 k-points, cell with vacuum) on 16 vCPUs, summing to 19 min.", "HSE06 single point (60 atoms, 4 k-points, cell with vacuum): 83 min on 32 vCPUs (Intel Xeon).", "HSE06 single point with band energies (5 atoms, 128 k-points, bands at 2 k-points): 15 s on 16 vCPUs (AMD EPYC).", "Together these used 76 vCPU-hours.", "These runs were for 5 cuts of its faces together."]}}